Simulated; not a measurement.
{"material": "amorphous SiO₂/largely crystalline HfO₂ with an oxide layer of 75% Sn and 25% Sr", "family": "dipole layers between amorphous silica and largely crystalline hafnia", "design": {"dopant": "Sr", "codopant": "Sn", "share": 75}, "added_cations_1e14_per_cm2": {"Sn": 5.44, "Sr": 1.81}, "method": "Learned potentials made this structure. NEP89 quenched the two films, and PET-MAD relaxed them, and then, with every mass set to 25 u, melted the middle of the stack at 5000 K, held it at 3200 K for 4.5 ps, cooled it to 1400 K in 9 ps and then to 100 K, and relaxed it. r²SCAN at 500 eV (PAW, Γ point, dipole correction) then relaxed it for up to 12 steps, towards 0.12 eV/Å. Atoms tagged 0 stayed where the potentials put them, and those tagged 2 moved as one body. The undoped stacks' and crystalline oxides' values were calculated beforehand in the DFT code, with the same PAW files. A threshold shift is the vacuum step of a blank, which is the same stack with a layer of HfO₂, less this stack's.", "check_against_measurements": "This method missed its check: for six elements, differences between mean shifts were 0.32 V off, where 0.25 was allowed and predicting no change gives 0.44. That supports a large change's direction, and not its size. The other quantities are unchecked. No measured shift was compared for Sn. Measured with Sr alone, in other stacks: the most negative of five caps of unknown dose (Kirsch et al., Applied Physics Letters, 2008), whose shifts were 0.25 to 0.6 V in size (Sivasubramani et al., VLSI Symposium 2007).", "limits": "There is no silicon channel, gate metal or fixed charge, and the layer was put at the interface by hand. The potentials have no explicit long-range electrostatics. PET-MAD's energies favour large dipoles more than r²SCAN's do, so it probably exaggerates differences between layers. The slab's free faces can set its gap. The melt's height is fixed by an assumed volume for each oxide, which the added thickness mostly repeats.", "note": "This is one small glass. Its step scatters from glass to glass by 0.6 to 1.2 V, depending on the layer, so only the mean of many is a prediction. A state's shares are as the DFT code divides it among the atoms, and another division would give other shares.", "zero_of_the_shifts": "The blank only adds HfO₂ to HfO₂, which should shift nothing, yet its vacuum step lies 0.26 ± 0.05 V from that of the stack with no layer, for an unknown cause. So the zero of these shifts is unsure by about that much, and those from the blank were mostly more negative than the measured ones.", "threshold_shift_of_all_cells_V": {"mean": -0.288, "standard_error": 0.073, "cells": 123, "mean_from_the_stack_with_no_layer": -0.022}, "r2SCAN": {"vacuum_step_hafnia_less_silica_eV": -0.243, "slab_gap_eV": 1.451, "highest_filled_state_shares": {"Si": 0.0, "O": 0.96, "Hf": 0.04, "Sn": 0.0, "Sr": 0.0}, "lowest_empty_state_shares": {"Si": 0.0, "O": 0.53, "Hf": 0.04, "Sn": 0.43, "Sr": 0.0}, "threshold_shift_V": -1.689, "largest_force_left_eV_per_angstrom": 0.755, "dopants": {"Sn": {"effective_coordination_number": 4.68, "oxygen_bond_angstrom": 2.01, "share_of_its_oxygens_on_Si": 0.21, "share_of_its_oxygens_on_Hf": 0.79}, "Sr": {"effective_coordination_number": 5.29, "oxygen_bond_angstrom": 2.592, "share_of_its_oxygens_on_Si": 0.58, "share_of_its_oxygens_on_Hf": 0.67}}, "Si_O_Si_bridges": 42, "oxygens_on_one_Si": 12, "O_O_bonds": 0}, "structure_from_the_learned_potentials": {"cell_angstrom": [10.5, 10.5, 29.0], "elements": "Si O O O O Si Si O O O Si O Si O O Si Si O Si Si O O O O O O O Si O O Si O O O O O O O Si O Si Si O O Si O Si O O O O Si O O O O Si O O O Si O O Si O O Si O O Si Si Si O Hf Hf O O O O O O O O Hf O Hf O O O O O Hf O Hf O Hf O O O O O Hf Hf O O Hf Hf O O O O O Hf Hf O O O O Hf Hf O O O O Hf Hf O O O O Hf Hf O O Hf Hf O Hf Hf O O O Hf O O O O Sn O O Sn O O O O O O O Sn O Sn Sn O Sr Sn Sr", "tags": "0000010110110111001010101011001011000011011001010110110111100001101001002212221211111122212121211221211122121112221111221221121112222221122122111111111111111111111111", "positions_angstrom": [[2.89, 8.423, 5.649], [7.888, 6.806, 5.997], [8.286, 2.009, 6.976], [9.665, 8.575, 5.501], [4.387, 8.602, 5.074], [7.6, 6.646, 13.523], [6.776, 9.222, 8.53], [5.24, 4.227, 10.369], [3.903, 8.896, 15.136], [8.072, 8.752, 7.667], [10.135, 7.041, 12.147], [2.106, 6.692, 14.461], [1.938, 3.24, 6.716], [6.898, 0.204, 9.102], [7.971, 1.636, 12.888], [9.228, 5.62, 9.746], [1.843, 8.073, 8.19], [3.144, 2.26, 6.236], [7.728, 1.713, 11.305], [1.388, 6.0, 6.191], [6.1, 1.378, 10.975], [4.971, 0.527, 5.484], [1.013, 2.396, 10.521], [1.742, 9.541, 5.292], [7.763, 3.155, 10.627], [8.966, 5.626, 8.185], [9.663, 6.923, 10.584], [9.995, 1.862, 15.54], [0.643, 9.047, 7.649], [0.4, 2.81, 6.412], [0.025, 1.171, 10.068], [2.182, 4.626, 5.953], [2.676, 9.659, 12.151], [5.716, 8.917, 12.013], [7.006, 9.18, 5.239], [5.868, 2.868, 5.928], [1.496, 6.551, 7.722], [10.315, 5.756, 5.893], [1.599, 9.113, 11.075], [6.454, 8.115, 9.682], [8.16, 8.385, 6.072], [5.467, 0.936, 9.412], [4.185, 0.192, 10.045], [10.125, 0.452, 6.021], [8.85, 5.644, 6.562], [2.604, 4.702, 10.458], [0.329, 9.528, 6.111], [2.061, 8.211, 9.786], [4.987, 1.571, 7.988], [9.042, 0.968, 10.714], [4.507, 6.69, 10.774], [9.874, 1.693, 6.993], [0.781, 10.318, 10.432], [6.692, 6.635, 12.168], [2.157, 7.042, 5.214], [7.64, 5.446, 10.118], [5.847, 7.563, 11.131], [10.462, 4.577, 9.887], [0.186, 5.679, 12.751], [5.635, 9.435, 7.404], [4.702, 1.822, 6.395], [6.578, 3.609, 8.29], [3.113, 8.473, 7.266], [4.059, 5.126, 11.096], [0.394, 2.275, 16.879], [1.97, 3.516, 8.301], [1.406, 3.826, 9.805], [10.328, 1.296, 8.478], [8.047, 4.34, 6.098], [6.749, 4.138, 9.83], [7.188, 3.207, 6.82], [5.518, 9.542, 5.79], [3.391, 2.164, 22.099], [10.39, 0.693, 23.492], [7.917, 3.194, 14.21], [6.886, 2.163, 22.103], [5.136, 4.651, 23.868], [5.142, 7.092, 23.919], [5.047, 8.085, 20.144], [5.142, 9.9, 23.865], [10.433, 4.658, 18.562], [4.91, 0.604, 13.755], [6.122, 1.881, 18.502], [9.65, 5.647, 20.095], [0.466, 0.779, 19.556], [10.494, 2.56, 19.021], [10.388, 4.691, 21.912], [10.385, 7.415, 22.106], [10.396, 9.942, 21.907], [8.7, 8.582, 20.351], [1.643, 9.897, 23.863], [6.461, 6.357, 16.543], [3.388, 4.692, 21.913], [0.886, 6.135, 17.521], [10.389, 2.166, 22.105], [7.049, 3.638, 19.098], [1.806, 8.676, 20.087], [3.389, 7.412, 22.109], [8.637, 4.651, 23.867], [7.762, 5.945, 19.71], [6.893, 7.41, 22.1], [4.461, 0.229, 15.718], [0.902, 5.057, 14.554], [10.166, 0.417, 14.872], [1.643, 1.839, 23.915], [3.392, 0.693, 23.49], [3.351, 8.026, 18.944], [8.635, 7.095, 23.926], [6.696, 9.947, 19.076], [7.385, 7.647, 17.645], [8.833, 3.612, 20.296], [3.395, 9.937, 21.908], [6.889, 5.945, 23.496], [8.637, 3.281, 22.394], [5.16, 3.725, 20.138], [6.438, 10.498, 16.186], [4.426, 2.505, 15.839], [8.898, 7.601, 13.083], [6.888, 0.695, 23.494], [8.638, 8.531, 22.391], [10.304, 6.044, 15.89], [1.636, 4.647, 23.867], [8.643, 9.904, 23.859], [1.491, 3.441, 20.347], [7.663, 0.564, 17.69], [1.638, 8.528, 22.391], [6.99, 7.406, 14.806], [4.758, 7.078, 17.398], [2.909, 2.672, 18.362], [5.137, 1.844, 23.922], [5.138, 3.283, 22.394], [5.142, 8.529, 22.392], [1.633, 7.09, 23.921], [6.889, 9.941, 21.91], [10.384, 5.943, 23.497], [6.998, 7.924, 19.517], [9.289, 9.942, 17.943], [1.64, 3.281, 22.392], [3.386, 5.943, 23.499], [2.048, 4.764, 16.547], [8.637, 1.844, 23.921], [6.89, 4.688, 21.912], [10.394, 9.388, 19.544], [3.973, 9.88, 18.067], [2.338, 3.483, 14.427], [8.049, 5.172, 13.969], [8.569, 2.248, 18.399], [4.332, 3.875, 14.315], [6.078, 3.267, 13.768], [10.419, 7.196, 18.996], [4.486, 10.431, 12.015], [2.146, 7.766, 17.164], [2.711, 6.0, 19.1], [4.845, 5.578, 15.284], [6.895, 4.625, 17.408], [2.502, 0.735, 15.835], [0.675, 8.285, 12.133], [3.971, 4.874, 12.643], [2.464, 2.677, 16.426], [8.329, 1.934, 15.788], [4.939, 0.501, 19.457], [3.522, 7.043, 15.77], [10.1, 3.199, 14.55], [1.455, 9.327, 14.687], [3.244, 4.178, 19.669], [7.789, 9.937, 14.286]]}, "structure_after_r2SCAN": {"cell_angstrom": [10.5, 10.5, 29.0], "elements": "Si O O O O Si Si O O O Si O Si O O Si Si O Si Si O O O O O O O Si O O Si O O O O O O O Si O Si Si O O Si O Si O O O O Si O O O O Si O O O Si O O Si O O Si O O Si Si Si O Hf Hf O O O O O O O O Hf O Hf O O O O O Hf O Hf O Hf O O O O O Hf Hf O O Hf Hf O O O O O Hf Hf O O O O Hf Hf O O O O Hf Hf O O O O Hf Hf O O Hf Hf O Hf Hf O O O Hf O O O O Sn O O Sn O O O O O O O Sn O Sn Sn O Sr Sn Sr", "tags": "0000010110110111001010101011001011000011011001010110110111100001101001002212221211111122212121211221211122121112221111221221121112222221122122111111111111111111111111", "positions_angstrom": [[2.89, 8.423, 5.649], [7.888, 6.806, 5.997], [8.286, 2.009, 6.976], [9.665, 8.575, 5.501], [4.387, 8.602, 5.074], [7.514, 6.716, 13.446], [6.776, 9.222, 8.53], [5.144, 4.377, 10.255], [3.6, 9.221, 15.024], [8.072, 8.752, 7.667], [10.026, 7.132, 12.106], [1.854, 6.831, 14.515], [1.938, 3.24, 6.716], [6.917, 0.207, 9.09], [7.676, 1.659, 12.912], [9.189, 5.654, 9.742], [1.843, 8.073, 8.19], [3.144, 2.26, 6.236], [7.594, 1.784, 11.317], [1.388, 6.0, 6.191], [5.996, 1.422, 10.884], [4.971, 0.527, 5.484], [0.992, 2.429, 10.519], [1.742, 9.541, 5.292], [7.582, 3.288, 10.795], [8.966, 5.626, 8.185], [9.608, 6.989, 10.539], [9.705, 2.0, 15.644], [0.643, 9.047, 7.649], [0.4, 2.81, 6.412], [-0.039, 1.238, 10.074], [2.182, 4.626, 5.953], [2.579, 9.709, 12.083], [5.546, 9.018, 12.044], [7.006, 9.18, 5.239], [5.868, 2.868, 5.928], [1.496, 6.551, 7.722], [10.315, 5.756, 5.893], [1.491, 9.147, 11.041], [6.385, 8.174, 9.708], [8.16, 8.385, 6.072], [5.457, 0.897, 9.36], [4.16, 0.109, 9.9], [10.125, 0.452, 6.021], [8.85, 5.644, 6.562], [2.524, 4.772, 10.456], [0.329, 9.528, 6.111], [1.993, 8.231, 9.789], [4.987, 1.571, 7.988], [8.973, 1.162, 10.735], [4.37, 6.804, 10.781], [9.874, 1.693, 6.993], [0.635, 10.345, 10.441], [6.57, 6.736, 12.129], [2.157, 7.042, 5.214], [7.594, 5.516, 10.077], [5.712, 7.672, 11.133], [10.41, 4.591, 9.896], [0.081, 5.77, 12.703], [5.635, 9.435, 7.404], [4.702, 1.822, 6.395], [6.578, 3.609, 8.29], [3.113, 8.473, 7.266], [3.982, 5.217, 11.06], [0.017, 2.461, 17.01], [1.97, 3.516, 8.301], [1.366, 3.862, 9.79], [10.328, 1.296, 8.478], [8.047, 4.34, 6.098], [6.677, 4.22, 9.813], [7.188, 3.207, 6.82], [5.518, 9.542, 5.79], [2.792, 2.644, 21.985], [9.791, 1.174, 23.378], [7.738, 3.298, 14.133], [6.287, 2.644, 21.989], [4.537, 5.131, 23.754], [4.542, 7.572, 23.805], [4.459, 8.49, 20.073], [4.543, 10.381, 23.751], [9.818, 5.1, 18.551], [4.405, 1.107, 13.442], [5.563, 2.427, 18.372], [9.009, 6.207, 19.997], [-0.116, 1.218, 19.504], [9.81, 3.001, 19.064], [9.788, 5.172, 21.797], [9.786, 7.895, 21.992], [9.797, 10.423, 21.793], [8.082, 9.006, 20.21], [1.044, 10.378, 23.748], [6.096, 6.721, 16.523], [2.789, 5.172, 21.799], [0.456, 6.44, 17.529], [9.79, 2.646, 21.991], [6.506, 4.178, 19.085], [1.172, 9.088, 20.037], [2.79, 7.893, 21.995], [8.038, 5.131, 23.753], [7.118, 6.425, 19.54], [6.294, 7.891, 21.986], [4.115, 0.646, 15.332], [0.578, 5.24, 14.565], [9.887, 0.547, 14.989], [1.044, 2.32, 23.801], [2.792, 1.174, 23.376], [2.761, 8.422, 18.995], [8.036, 7.576, 23.812], [5.888, 10.491, 18.91], [6.902, 8.203, 17.479], [8.244, 4.117, 20.222], [2.796, 10.418, 21.794], [6.29, 6.425, 23.382], [8.038, 3.761, 22.28], [4.603, 4.193, 20.056], [5.948, 10.894, 16.034], [4.027, 2.751, 15.926], [8.789, 7.708, 13.028], [6.289, 1.176, 23.38], [8.039, 9.011, 22.277], [9.994, 6.33, 15.824], [1.037, 5.128, 23.753], [8.044, 10.384, 23.745], [0.966, 3.825, 20.17], [7.089, 1.06, 17.604], [1.039, 9.009, 22.277], [6.883, 7.44, 14.743], [4.37, 7.46, 17.444], [2.774, 2.753, 18.476], [4.538, 2.324, 23.807], [4.539, 3.764, 22.28], [4.543, 9.009, 22.278], [1.034, 7.57, 23.807], [6.29, 10.421, 21.796], [9.785, 6.424, 23.383], [6.355, 8.475, 19.333], [8.658, 10.415, 17.876], [1.04, 3.762, 22.277], [2.787, 6.423, 23.384], [1.556, 4.837, 16.789], [8.038, 2.324, 23.807], [6.291, 5.169, 21.798], [9.8, 9.85, 19.478], [3.163, 10.271, 18.148], [2.103, 3.823, 14.508], [8.031, 5.228, 13.718], [7.964, 2.723, 18.346], [4.072, 4.196, 14.442], [5.88, 3.527, 14.208], [9.873, 7.633, 18.83], [4.337, 10.533, 11.87], [1.714, 8.097, 17.092], [2.145, 6.373, 19.041], [4.494, 5.948, 15.319], [6.52, 5.003, 17.315], [2.127, 1.018, 15.725], [0.574, 8.361, 12.128], [3.98, 4.884, 12.597], [2.058, 2.878, 16.492], [8.04, 2.09, 15.798], [4.168, 1.222, 18.932], [3.186, 7.432, 15.814], [9.887, 3.313, 14.635], [1.159, 9.535, 14.559], [2.712, 4.582, 19.63], [7.688, 9.941, 14.602]]}, "run_times": ["melt and quench of 2 cells with the learned potential PET-MAD, 64 runs (166 atoms): 2,169 to 5,450 s each on 4 vCPUs (AMD EPYC, Intel Xeon).", "r²SCAN relaxation, 127 runs (166 atoms): 110 to 1,096 s each on 16 vCPUs (AMD EPYC, Intel Xeon).", "HSE06 single point, 4 runs (166 atoms): 696 to 1,161 s each on 16 vCPUs (Intel Xeon)."]}